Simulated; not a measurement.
{"formula": "C30H22", "space_group": "P-1", "property": "spin–orbit splittings at the band edges", "method": {"name": "r²SCAN with spin–orbit coupling", "program": "dft", "known_error": "In our tests on 11 semiconductors with no atom heavier than tellurium, r²SCAN's split-off energies were typically 5% under the measured ones (in Carrier and Wei, arXiv:cond-mat/0403409), while its gaps are usually too narrow, and its spin splittings have had only one test against measurement (Sakano et al., arXiv:1205.3005)."}, "notes": ["The bands, and so the gap, were made self-consistent with spin–orbit coupling, with no atom moved.", "The crystal has an inversion, which with time reversal keeps every level twofold, so no band's spins are split.", "Coordinates of k are in the reciprocal axes of the conventional cell.", "The remaining notes are on the crystal's structure and ground state.", "In a crystal of molecules, the gap in r²SCAN+rVV10 was typically 35 to 45% narrower than by G₀W₀ in our tests."], "structure": {"cell": {"a": 5.945, "b": 8.322, "c": 10.621, "alpha": 105.59, "beta": 92.02, "gamma": 93.05}, "sites": [["C", "2i", 0.0125, 0.3467, 0.3124], ["C", "2i", 0.0908, 0.2952, 0.0845], ["C", "2i", 0.1151, 0.6428, 0.9386], ["C", "2i", 0.1542, 0.2904, 0.2106], ["C", "2i", 0.151, 0.0676, 0.7122], ["C", "2i", 0.1937, 0.5897, 0.7094], ["C", "2i", 0.1952, 0.1865, 0.6448], ["C", "2i", 0.2555, 0.5848, 0.8368], ["C", "2i", 0.3225, 0.0239, 0.787], ["C", "2i", 0.3471, 0.5382, 0.6013], ["C", "2i", 0.3912, 0.6458, 0.523], ["C", "2i", 0.4119, 0.2623, 0.6495], ["C", "2i", 0.4162, 0.7843, 0.2772], ["C", "2i", 0.4583, 0.3885, 0.5769], ["C", "2i", 0.4612, 0.9016, 0.2079], ["H", "2i", -0.0172, 0.0083, 0.7061], ["H", "2i", 0.0636, 0.3431, 0.4105], ["H", "2i", 0.0607, 0.2209, 0.5873], ["H", "2i", 0.1656, 0.6382, 0.0365], ["H", "2i", 0.2007, 0.2519, 0.0046], ["H", "2i", 0.2481, 0.7244, 0.2721], ["H", "2i", 0.3146, 0.2437, 0.2306], ["H", "2i", 0.2867, 0.9321, 0.8405], ["H", "2i", 0.3136, 0.7647, 0.5448], ["H", "2i", 0.3272, 0.9335, 0.1488], ["H", "2i", 0.4159, 0.5375, 0.8561]], "relaxed_in": "r²SCAN+rVV10", "starting_structure": "a measured one from the Crystallography Open Database"}, "values": {"r²SCAN_gap_without_the_coupling_eV": 3.31, "r²SCAN_gap_with_the_coupling_eV": 3.31, "valence_top_at": "near k = (0.29, 0.5, −0.17)", "conduction_bottom_at": "near k = (0.29, 0.04, 0.29)", "valence_spin_splitting_meV": 0, "valence_spin_splitting_coefficient_α_eV_Å": 0, "conduction_spin_splitting_meV": 0, "conduction_spin_splitting_coefficient_α_eV_Å": 0}, "ground_state": {"method": "r²SCAN+rVV10", "program": "dft", "energy_above_hull_meV_per_atom": 158, "magnetic_order": "none"}, "notes_on_the_results": {"notes": ["Without the coupling, neither edge is a threefold level that lies clear of the other bands, so no split-off energy is given."]}, "run_times": {"this_property": ["r²SCAN single point, 2 runs (52 atoms): 6 s (24 k-points) and 12 s (96 k-points) on 16 vCPUs (AMD EPYC).", "r²SCAN single point with band energies, 3 runs (52 atoms, 24 k-points): from 9 s (bands at 45 k-points) to 11 s (bands at 111 k-points) on 16 vCPUs (AMD EPYC), summing to 30 s.", "r²SCAN+SOC single point with band energies (52 atoms, 24 k-points, with a search for the band edges over many further k-points): 12 s on 16 vCPUs (AMD EPYC).", "Together these used 16 vCPU-minutes."]}}